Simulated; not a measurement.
{"formula": "Sc3In3UTe8", "space_group": "R-3m", "property": "plasma frequency and Fermi velocity", "method": {"name": "r²SCAN+rVV10", "program": "The DFT code and BoltzTraP2 26.3.1", "known_error": "In our tests on 28 metals, its plasma frequencies missed the measured ones by 13% in the median and were mostly too high, most of all in the magnets Fe and FeSn, at 1.7 and 2.6 times the measured."}, "notes": ["BoltzTraP2 interpolated the bands from 119 irreducible k-points. The sums over the Fermi surface are at 300 K, without spin–orbit coupling, averaged over magnetic domains. The plasma frequency is Drude's, unscreened. All electrons are taken to have one mean free path λ, which isn't calculated. Correlations that make electrons heavier are left out.", "In reality an actinide's 5f bands are much changed by spin–orbit coupling and by correlation, which are left out, so these figures are only a rough guide wherever those bands reach the Fermi level.", "These are the figures of the magnetic order that is given, and can change much with that order.", "The remaining notes are on the crystal's structure and ground state.", "A partly filled 5f shell has several states in r²SCAN, and a calculation can end in one that is up to 0.1 eV per atom above the lowest, with another gap and another ranking of the magnetic orders. In our tests, r²SCAN's volumes for metals with moments on uranium ran from 4% too small to 7% too large.", "DFT can miss strong correlation in the 5f bands of uranium, so the real states at the Fermi level may be quite different.", "r²SCAN+rVV10 can give a metal moments that are too large, or that the real one lacks, and can choose the wrong order."], "caution": "The crystal's structure or ground state is in some doubt; see the notes after the results.", "structure": {"cell": {"a": 8.438, "c": 23.307}, "sites": [["Sc", "9d", 0.5, 0, 0.5], ["In", "9e", 0.5, 0, 0], ["U", "3b", 0, 0, 0.5], ["Te", "6c", 0, 0, 0.2381], ["Te", "18h", 0.1588, 0.8412, 0.0921]], "relaxed_in": "r²SCAN+rVV10", "starting_structure": "a calculated one from the Alexandria database"}, "values": {"plasma_frequency_eV": 1.51, "rms_fermi_velocity_1e5_m_per_s": 3.19, "resistivity_times_mean_free_path_1e-16_ohm_m2": 91.1, "lowest_plasma_frequency_eV": 1.46, "highest_plasma_frequency_eV": 1.61, "resistivity_times_mean_free_path_along_best_axis_1e-16_ohm_m2": 80.4, "resistivity_times_mean_free_path_along_worst_axis_1e-16_ohm_m2": 124, "spin_polarisation_of_current_percent": 6}, "ground_state": {"method": "r²SCAN+rVV10", "program": "dft", "energy_above_hull_meV_per_atom": 54, "magnetic_order": "ferromagnetic", "kind_of_order_is_decided_in_this_method": false}, "notes_on_the_results": {"notes": ["The plasma frequency is 1.46 eV in the ab plane and 1.61 along c, with a root mean square of 1.51.", "The resistivity times λ is 80.4 × 10⁻¹⁶ Ω m² in the ab plane and 124 along c, with a harmonic mean of 91.1.", "The mean plasma frequency is 1.10 eV for the majority spin and 1.04 eV for the minority spin, which add in squares. In these sums the two spins have 0.24 and 0.03 states per eV and atom, with root-mean-square velocities of 2.48 and 6.26 × 10⁵ m/s. With one relaxation time, the current's spin polarisation is 6%, in favour of the majority spin.", "The remaining notes are on the crystal's structure and ground state.", "The ground state's moments on uranium are the spins alone, without the orbital moments that spin–orbit coupling brings. The real moments on uranium, and their order, may be quite different, and in many such metals they vanish.", "The magnetic order is undecided, since the states that were compared may fill their orbitals differently."]}, "run_times": {"this_property": ["r²SCAN+rVV10 single point with band energies, 3 runs (15 atoms, 192 k-points, spin-polarised): from 9.7 min (bands at 46 k-points) to 13 min (bands at 119 k-points) on 32 vCPUs (Intel Xeon), summing to 36 min.", "BoltzTraP2, band interpolation and Boltzmann transport, 2 runs (15 atoms, 5 bands): 3 s (46 irreducible k-points) and 3 s (119 irreducible k-points) on 4 vCPUs (AMD EPYC).", "Together these used 19 vCPU-hours."]}}